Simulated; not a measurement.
{"formula": "Al2SbAs", "space_group": "I-42d", "property": "point defect", "of": {"defect": "Sb on Al's site"}, "method": {"name": "r²SCAN+rVV10 supercell at one k-point, searched from several starting structures in PBEsol, corrected for its size, and set against HSE06's band edges", "program": "VASP 6.6.1, with our DFT code for the band edges and the permittivity, and pydefect 0.10.1 for the correction", "known_error": "This sort of defect wasn't checked systematically, but donors' levels deeper than 0.1 eV were 0.4 eV from measured ones on average, and anion vacancies' 0.6 eV; formation energies were 0.5 eV off for Schottky and Frenkel pairs, nearly all in halides, and a like calculation of neutral oxygen vacancies was 0.8 eV off."}, "notes": ["Charges from +2 to −2 were calculated, in a supercell of 48 atoms whose images lie 11.1 Å apart. There, at one mean-value k-point, away from Γ, VASP relaxed 16 defect structures with PBEsol, and then, with r²SCAN+rVV10, the best at each charge that the defect held. A relaxation stops, often at its first step in the second functional, once it is predicted to gain under 4 meV more in the first or 8 meV in the second, and that gain is counted. One that runs out of steps may have up to 50 meV left. The size correction (after Kumagai and Oba) uses a static permittivity of 11.0 to 11.1 by axis.", "The remaining notes are on the crystal's structure and ground state.", "The gap in r²SCAN+rVV10 is typically 20 to 30% too narrow, by our tests.", "With spin–orbit coupling a gap in r²SCAN+rVV10 is usually too narrow, so it needn't be nearer the real one than the gap without."], "caution": "Some of these results are doubtful; see the notes after them.", "structure": {"cell": {"a": 5.914, "c": 11.784}, "sites": [["Al", "8d", 0.2763, 0.25, 0.125], ["Sb", "4a", 0, 0, 0], ["As", "4b", 0, 0, 0.5]], "relaxed_in": "r²SCAN+rVV10", "starting_structure": "a calculated one from the Alexandria database"}, "values": {"host_band_gap_eV": 1.83, "stable_charges": [2, 1, 0, -1], "transition_levels": [{"charges": "+2/+1", "above_valence_band_eV": 0.55, "below_conduction_band_eV": 1.28}, {"charges": "+1/0", "above_valence_band_eV": 0.97, "below_conduction_band_eV": 0.86}, {"charges": "0/-1", "above_valence_band_eV": 1.8, "below_conduction_band_eV": 0.03}], "formation_energy_with_fermi_level_at_valence_band_top_eV": {"+2": 0.36, "+1": 0.91, "0": 1.88, "-1": 3.68, "-2": 5.64}, "formation_energy_with_fermi_level_in_mid_gap_eV": 1.82, "growth_for_these_energies": {"favours_the_defect": "most", "chemical_potentials_from_elements_at_0_K_eV": {"Sb": 0.0, "Al": -0.47}, "in_equilibrium_with": ["the phases into which the crystal would decompose, in its place", "elemental Sb", "solid AlAs from the Materials Project"]}, "opposite_growth": {"chemical_potentials_from_elements_at_0_K_eV": {"Sb": -0.47, "Al": 0.0}, "in_equilibrium_with": ["the phases into which the crystal would decompose, in its place", "elemental Al", "solid AlAs from the Materials Project"], "adds_to_formation_energy_eV": 0.95}, "unpaired_electrons": {"+2": 0, "+1": 1, "0": 0, "-1": 1}, "capture_of_a_carrier": {"charge_before": 0, "captures": "hole", "zero_phonon_line_eV": 0.97, "relaxation_energy_eV": 0.17, "mean_phonon_energy_meV": 24, "huang_rhys_factor": 7.3, "classical_barrier_to_nonradiative_capture_eV": 0.9, "emission_peak_if_radiative_eV": 0.79, "emission_width_at_300_K_eV": 0.23}}, "ground_state": {"method": "r²SCAN+rVV10", "program": "our DFT code", "energy_above_hull_meV_per_atom": 18, "magnetic_order": "none"}, "notes_on_the_results": {"notes": ["Aligned by the mean electrostatic potential, HSE06's valence-band top lies 0.22 eV below r²SCAN+rVV10's, and its conduction-band bottom 0.11 eV above r²SCAN+rVV10's, whose gap is 1.50 eV with the supercell's settings. These values leave out spin–orbit coupling, which narrows the ground state's gap by 0.14 eV. Unless it is said below, a deep level stays put while those edges move, so its depth changes by that edge's shift.", "At a charge of +2, it has 2 As at 2.64 Å and 2 Sb at 2.82 Å, where Al had 2 As at 2.47 Å and 2 Sb at 2.65 Å. At a charge of +1, with one unpaired electron and 75% of the atoms' spin on two As and two Sb, it has 2 As at 2.72 Å and 2 Sb at 2.86 Å, where Al had 2 As at 2.47 Å and 2 Sb at 2.65 Å. At a charge of 0, it has 2 As at 2.78 Å and 2 Sb at 2.89 Å, where Al had 2 As at 2.47 Å and 2 Sb at 2.65 Å, and lies 0.3 Å off the site. At a charge of −1, with one unpaired electron and 64% of the atoms' spin on two Sb, it has 2 As at 2.76 Å, 2 Sb at 2.88 to 3.26 Å and 1 Al at 3.11 Å, where Al had 2 As at 2.47 Å and 2 Sb at 2.65 Å, and lies 0.8 Å off the site.", "At a charge of −2 it or the atoms near it can rearrange, but the best such structure that was found misses being stable by 0.13 eV where it comes nearest: it has 2 As at 2.80 to 2.83 Å, 1 Al at 2.85 Å and 2 Sb at 2.91 to 3.34 Å, where Al had 2 As at 2.47 Å and 2 Sb at 2.65 Å, and lies 0.9 Å off the site, and one As atom has moved 0.9 Å away from the defect's site.", "These energies put the crystal 18 meV per atom above its competing phases of other formulas, which is within the functional's error, so it is taken as level with them, which narrows the chemical potentials' range or fixes them.", "At a charge of 0 the defect can capture a hole from the valence-band top, which frees 0.97 eV. The atoms then move, by 4.4 amu^½ Å in mass-weighted distance, and give 0.17 eV to phonons, so the emission peaks at 0.79 eV. Of that relaxation, 0.02 eV is the correction for the cell's size, mostly for the ions' polarisation beyond it. The motion and its forces are only those within the cell. By the forces that set off that motion, the phonons' mean energy is 24 meV, and so the Huang–Rhys factor is 7.3. That makes the band 0.15 eV wide at half its height in the cold, and 0.23 eV at 300 K. The two states' parabolas cross 0.90 eV up, which is the classical barrier to capture without light. Any error in HSE06's gap passes into these energies. Stiff modes rule the phonons' mean energy, so the Huang–Rhys factor is a lower bound. In our tests in GaN, this method's emission peaks were 0.15 to 0.9 eV too low.", "The level (0/−1) lies inside r²SCAN's own conduction band, and would leave the gap if it moved with that edge to HSE06's. The level (0/−1) lies so near the conduction-band bottom that the charge −1 may not be stable. Only the nearest neighbours are listed, so longer bonds may be left out."]}, "run_times": {"this_property": ["Our DFT code, r²SCAN single point, 2 runs (8 atoms): 6 s (75 k-points) and 6 s (200 k-points) on 4 vCPUs.", "Our DFT code, r²SCAN single point with band energies, 3 runs (8 atoms): from 7 s (75 k-points, bands at 49 k-points) to 8 s (5×5×5 k-mesh, bands at 4 k-points) on 4 vCPUs, summing to 22 s.", "Our DFT code, HSE06 single point with band energies (8 atoms, 75 k-points, bands at 2 k-points): 37 s on 16 vCPUs (AMD EPYC).", "Our DFT code, r²SCAN DFPT Γ-point phonons, permittivity and Born charges with their ground state (8 atoms, 75 k-points, 7×7×7 k-mesh for the density and further k-points of its own for the field's response): 34 s on 16 vCPUs (AMD EPYC).", "pydefect, finite-size charge corrections, 18 runs: 2 to 4 s each on 4 vCPUs (AMD EPYC), summing to 45 s.", "Its runs, timed or not, include those on the perfect crystal, and any on an element, but not those behind its hull of competing phases."]}}